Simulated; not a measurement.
{"material": "WS₂ on Cu₂WS₄", "family": "stacked monolayers of unlike semiconductors", "design": {"first": "Cu2WS4", "second": "WS2"}, "what": "The band offsets of one monolayer on another. The barrier for an electron is the second sheet's conduction edge less the first's, and for a hole the first's valence edge less the second's. Where a sheet's two faces are of different elements, the one named last faces the other sheet. A polar sheet's free structure may be given either way up. No sheet's stability was tested. Structures are Cartesian, in Å.", "method": "Each free sheet is relaxed in r²SCAN+rVV10 within its structure type, after a rough relaxation in PBEsol. Its band edges against the vacuum are HSE06's, with r²SCAN's shift by spin–orbit coupling. A slightly strained common cell, relaxed in r²SCAN+rVV10, adds the dipole that joining makes. It stands for a twisted or incommensurate stack, on which the spacing and binding depend. The sheets' mixing of states and screening of each other are left out, as are excitons, and an alloy is one ordered cell. All is in VASP, without spin polarisation.", "check_against_measurements": {"summary": "No barrier for electrons was scored against a measurement in this family. Five between dichalcogenides of Mo, W or Pt were missed by 0.07 eV on average (Baranowski 2017, Li 2021, Catanzaro 2023, Zhao 2024, Zhang 2025). The one that was found for another sheet, from MoS₂ into BN, is converted from two measurements for holes that disagree (Xing 2020, Huberich 2026), and the calculation is 1.3 eV under their mean. The barrier for holes failed its check, mostly through doubtful measurements that it missed by up to 2.8 eV, as from WSe₂ into SnS₂ (Zribi 2019). It was 0.4 to 0.5 eV too small into BN from three dichalcogenides (Ulstrup 2019, Sushko 2020, Magorrian 2022), and 0.4 too large from MoSe₂ into PbI₂ (Xiao 2020). From WS₂ into GaS it is 0.97 eV, against 0.58 for stoichiometric GaS and 0.92 for a sulphur-poor film (Lu 2021). The least change below is a guess from those misses. No binding energy was checked.", "properties": {"barrier for electrons": {"bar": "unchecked", "least_change_taken_as_resolved": "0.6 eV"}}, "failed": {"barrier for holes": "an error in a change of 1.12 eV, against a bar of 0.35 and 1.07 for predicting no change, mostly through three doubtful measurements among nine"}}, "caution": "Some of these results are doubtful; see the notes after them.", "first": {"name": "Cu2WS4", "formula": "Cu2WS4", "structure_type": "tetrahedra that share edges", "edges_against_the_facing_vacuum_eV": {"r2SCAN": {"valence": -5.864, "conduction": -4.085}, "HSE06": {"valence": -6.38, "conduction": -3.859}, "HSE06_with_spin_orbit_shift": {"valence": -6.376, "conduction": -3.891}}, "edges_in_this_cell's_zone": ["0.82 Å⁻¹ from Γ", "0.06 Å⁻¹ from Γ"], "gap_eV": 2.485, "least_direct_gap_eV": 2.894, "vacuum_rise_from_far_to_facing_side_eV": 0.0, "before_relaxing": {"symbols": ["Cu", "S", "S", "W", "S", "S", "Cu"], "cell": [[5.444, 0.0, 0.0], [0.0, 5.444, 0.0], [0.0, 0.0, 16.394408]], "positions": [[2.722, 0.0, 8.197204], [1.296216, 1.296216, 7.0], [4.147784, 1.296216, 9.394408], [0.0, 0.0, 8.197204], [1.296216, 4.147784, 9.394408], [4.147784, 4.147784, 7.0], [0.0, 2.722, 8.197204]]}, "relaxed": {"symbols": ["Cu", "S", "S", "W", "S", "S", "Cu"], "cell": [[5.394878, 0.0, 0.0], [0.0, 5.394878, 0.0], [0.0, 0.0, 16.58232]], "positions": [[2.697439, 0.0, 8.29116], [1.288428, 1.288428, 7.0], [4.10645, 1.288428, 9.58232], [0.0, 0.0, 8.29116], [1.288428, 4.10645, 9.58232], [4.10645, 4.10645, 7.0], [0.0, 2.697439, 8.29116]]}}, "second": {"name": "WS2", "formula": "WS2", "structure_type": "trigonal prisms, like MoS₂", "edges_against_the_facing_vacuum_eV": {"r2SCAN": {"valence": -5.894, "conduction": -3.929}, "HSE06": {"valence": -6.093, "conduction": -3.777}, "HSE06_with_spin_orbit_shift": {"valence": -5.878, "conduction": -3.834}}, "edges_in_this_cell's_zone": ["K", "K"], "gap_eV": 2.044, "least_direct_gap_eV": 2.044, "vacuum_rise_from_far_to_facing_side_eV": -0.0, "before_relaxing": {"symbols": ["S", "W", "S"], "cell": [[3.1702, 0.0, 0.0], [-1.5851, 2.745474, 0.0], [0.0, 0.0, 17.166287]], "positions": [[0.0, 1.830316, 7.0], [0.0, 0.0, 8.583144], [0.0, 1.830316, 10.166287]]}, "relaxed": {"symbols": ["S", "W", "S"], "cell": [[3.173337, 0.0, 0.0], [-1.586668, 2.74819, 0.0], [0.0, 0.0, 17.126216]], "positions": [[-0.0, 1.832127, 7.0], [-0.0, 0.0, 8.563108], [-0.0, 1.832127, 10.126216]]}}, "alignment": "type II, with electrons in Cu₂WS₄ and holes in WS₂, 1.99 eV apart", "barriers_from_first_into_second_eV": {"electron": 0.05, "hole": -0.491}, "stack": {"principal_strains": [[0.0271, -0.0256], [0.0277, -0.025]], "spacing_A": 3.288, "rigid_binding_meV_per_A2": 14.58, "rise_of_second_sheet_by_the_dipole_eV": -0.007, "before_relaxing": {"symbols": ["Cu", "S", "S", "W", "S", "S", "Cu", "Cu", "S", "S", "W", "S", "S", "Cu", "Cu", "S", "S", "W", "S", "S", "Cu", "Cu", "S", "S", "W", "S", "S", "Cu", "Cu", "S", "S", "W", "S", "S", "Cu", "Cu", "S", "S", "W", "S", "S", "Cu", "S", "W", "S", "S", "W", "S", "S", "W", "S", "S", "W", "S", "S", "W", "S", "S", "W", "S", "S", "W", "S", "S", "W", "S", "S", "W", "S", "S", "W", "S", "S", "W", "S", "S", "W", "S", "S", "W", "S", "S", "W", "S", "S", "W", "S", "S", "W", "S", "S", "W", "S", "S", "W", "S", "S", "W", "S", "S", "W", "S"], "cell": [[11.756581, 0.0, 0.0], [4.61698, 14.865334, 0.0], [0.0, 0.0, 23.110536]], "positions": [[9.341025, 11.149001, 8.29116], [11.13388, 10.612677, 7.0], [8.684911, 9.318522, 9.58232], [11.685204, 12.387779, 8.29116], [12.377007, 8.024368, 9.58232], [9.928038, 6.730213, 7.0], [12.875138, 9.910223, 8.29116], [4.652668, 8.671445, 8.29116], [6.445523, 8.135121, 7.0], [3.996554, 6.840967, 9.58232], [6.996847, 9.910223, 8.29116], [7.68865, 5.546812, 9.58232], [5.239681, 4.252657, 7.0], [8.18678, 7.432667, 8.29116], [7.032536, 3.716334, 8.29116], [8.825391, 3.18001, 7.0], [6.376421, 1.885855, 9.58232], [9.376714, 4.955111, 8.29116], [10.068518, 0.591701, 9.58232], [12.236527, 14.16288, 7.0], [10.566648, 2.477556, 8.29116], [11.720893, 6.193889, 8.29116], [1.757166, 5.657566, 7.0], [11.064778, 4.363411, 9.58232], [2.30849, 7.432667, 8.29116], [3.000293, 3.069256, 9.58232], [0.551323, 1.775102, 7.0], [3.498423, 4.955111, 8.29116], [2.344179, 1.238778, 8.29116], [4.137034, 0.702454, 7.0], [6.305043, 14.273634, 9.58232], [4.688357, 2.477556, 8.29116], [9.99714, 12.979479, 9.58232], [7.54817, 11.685325, 7.0], [5.878291, -0.0, 8.29116], [14.029382, 13.626557, 8.29116], [4.065656, 13.090233, 7.0], [13.373268, 11.796078, 9.58232], [0.0, 0.0, 8.29116], [5.308783, 10.501924, 9.58232], [2.859813, 9.207769, 7.0], [5.806913, 12.387779, 8.29116], [13.954635, 12.557778, 16.110536], [13.513567, 14.292068, 14.547428], [13.954635, 12.557778, 12.98432], [10.78464, 11.814512, 16.110536], [10.343572, 13.548801, 14.547428], [10.78464, 11.814512, 12.98432], [13.031239, 9.584712, 16.110536], [12.590171, 11.319001, 14.547428], [13.031239, 9.584712, 12.98432], [7.614646, 11.071245, 16.110536], [7.173578, 12.805534, 14.547428], [7.614646, 11.071245, 12.98432], [9.861244, 8.841445, 16.110536], [9.420176, 10.575734, 14.547428], [9.861244, 8.841445, 12.98432], [12.107843, 6.611645, 16.110536], [11.666775, 8.345934, 14.547428], [12.107843, 6.611645, 12.98432], [4.444652, 10.327978, 16.110536], [4.003584, 12.062268, 14.547428], [4.444652, 10.327978, 12.98432], [6.69125, 8.098178, 16.110536], [6.250182, 9.832467, 14.547428], [6.69125, 8.098178, 12.98432], [8.937848, 5.868378, 16.110536], [8.49678, 7.602667, 14.547428], [8.937848, 5.868378, 12.98432], [11.184447, 3.638578, 16.110536], [10.743379, 5.372867, 14.547428], [11.184447, 3.638578, 12.98432], [3.521256, 7.354911, 16.110536], [3.080188, 9.089201, 14.547428], [3.521256, 7.354911, 12.98432], [5.767854, 5.125111, 16.110536], [5.326786, 6.859401, 14.547428], [5.767854, 5.125111, 12.98432], [8.014452, 2.895311, 16.110536], [7.573385, 4.6296, 14.547428], [8.014452, 2.895311, 12.98432], [10.261051, 0.665511, 16.110536], [9.819983, 2.3998, 14.547428], [10.261051, 0.665511, 12.98432], [2.59786, 4.381845, 16.110536], [2.156792, 6.116134, 14.547428], [2.59786, 4.381845, 12.98432], [4.844458, 2.152044, 16.110536], [4.40339, 3.886334, 14.547428], [4.844458, 2.152044, 12.98432], [11.708036, 14.787579, 16.110536], [6.649989, 1.656533, 14.547428], [11.708036, 14.787579, 12.98432], [1.674464, 1.408778, 16.110536], [1.233396, 3.143067, 14.547428], [1.674464, 1.408778, 12.98432], [8.538042, 14.044312, 16.110536], [3.479994, 0.913267, 14.547428], [8.538042, 14.044312, 12.98432], [5.368047, 13.301045, 16.110536], [0.31, 0.17, 14.547428], [5.368047, 13.301045, 12.98432]]}, "relaxed": {"symbols": ["Cu", "S", "S", "W", "S", "S", "Cu", "Cu", "S", "S", "W", "S", "S", "Cu", "Cu", "S", "S", "W", "S", "S", "Cu", "Cu", "S", "S", "W", "S", "S", "Cu", "Cu", "S", "S", "W", "S", "S", "Cu", "Cu", "S", "S", "W", "S", "S", "Cu", "S", "W", "S", "S", "W", "S", "S", "W", "S", "S", "W", "S", "S", "W", "S", "S", "W", "S", "S", "W", "S", "S", "W", "S", "S", "W", "S", "S", "W", "S", "S", "W", "S", "S", "W", "S", "S", "W", "S", "S", "W", "S", "S", "W", "S", "S", "W", "S", "S", "W", "S", "S", "W", "S", "S", "W", "S", "S", "W", "S"], "cell": [[11.756581, 0.0, 0.0], [4.61698, 14.865334, 0.0], [0.0, 0.0, 23.001027]], "positions": [[9.34074, 11.149538, 8.33181], [11.13784, 10.641326, 7.00221], [8.706724, 9.322752, 9.58944], [11.683975, 12.387668, 8.282397], [12.353591, 8.02472, 9.589673], [9.926576, 6.702574, 7.00271], [12.87984, 9.909434, 8.326598], [4.649699, 8.675771, 8.331724], [6.444817, 8.163836, 7.002935], [4.026277, 6.837832, 9.575812], [6.996906, 9.910725, 8.279244], [7.660465, 5.542116, 9.58846], [5.232993, 4.223155, 7.003143], [8.186103, 7.4329, 8.327578], [7.031657, 3.716004, 8.330698], [8.830887, 3.208469, 7.00255], [6.399862, 1.888698, 9.591868], [9.374814, 4.957166, 8.281215], [10.036891, 0.589681, 9.569438], [12.236697, 14.133338, 7.003332], [10.572341, 2.479619, 8.32523], [11.724052, 6.192645, 8.331459], [13.514115, 5.684924, 7.000468], [11.090626, 4.37259, 9.582927], [2.308539, 7.432203, 8.280558], [2.976965, 3.061991, 9.593741], [12.307208, 1.748633, 7.0], [3.492361, 4.952656, 8.326526], [2.341472, 1.241604, 8.333024], [4.136922, 0.732085, 7.003178], [6.331708, 14.277764, 9.587778], [4.68812, 2.476429, 8.283998], [9.972034, 12.979734, 9.589182], [7.54355, 11.657819, 7.001264], [5.877849, 1.4e-05, 8.326372], [14.031573, 13.620625, 8.330124], [15.825608, 13.116433, 7.000062], [13.394873, 11.791677, 9.586294], [0.00121, -0.000105, 8.27787], [5.2872, 10.503779, 9.584694], [14.614139, 9.180049, 7.000674], [5.802365, 12.389185, 8.328017], [13.957866, 12.5539, 15.998818], [13.506542, 14.302696, 14.438757], [13.961766, 12.556902, 12.881753], [10.7863, 11.81087, 15.993577], [10.338179, 13.557475, 14.428883], [10.792313, 11.807182, 12.870674], [13.031971, 9.581092, 15.998511], [12.585475, 11.328706, 14.435479], [13.036749, 9.582394, 12.870921], [7.617279, 11.066248, 15.991919], [7.167706, 12.813264, 14.430356], [7.61673, 11.066698, 12.863588], [9.865182, 8.83668, 15.992793], [9.414976, 10.584963, 14.430442], [9.870478, 8.834456, 12.874693], [12.109231, 6.606116, 15.998089], [11.664062, 8.354351, 14.433473], [12.109403, 6.601365, 12.873149], [4.449477, 10.321444, 15.999771], [3.998539, 12.071982, 14.440617], [4.439375, 10.32113, 12.883386], [6.694425, 8.094383, 15.991808], [6.244711, 9.841875, 14.430414], [6.693209, 8.094607, 12.864309], [8.939813, 5.86448, 15.994837], [8.491414, 7.611899, 14.430738], [8.946883, 5.864103, 12.871392], [11.188059, 3.633584, 15.999275], [10.737864, 5.381265, 14.437394], [11.188295, 3.629239, 12.884374], [3.524991, 7.349669, 15.998932], [3.07072, 9.099832, 14.442325], [3.518918, 7.355434, 12.883878], [5.772509, 5.12022, 15.991311], [5.321431, 6.869155, 14.431263], [5.768337, 5.119785, 12.866998], [8.013436, 2.890274, 15.993711], [7.568616, 4.639612, 14.429124], [8.018783, 2.89092, 12.865986], [10.264563, 0.661624, 16.001027], [9.81233, 2.409787, 14.44043], [10.267551, 0.661879, 12.890484], [2.602124, 4.377779, 15.997197], [2.148964, 6.12625, 14.438655], [2.600442, 4.383171, 12.875125], [4.848962, 2.147238, 15.993311], [4.397321, 3.895991, 14.432044], [4.845423, 2.148085, 12.8694], [11.707048, 14.783485, 15.992754], [6.644052, 1.665212, 14.428154], [11.712112, 14.781369, 12.864051], [1.680339, 1.40375, 15.995818], [1.230248, 3.151528, 14.436072], [1.676076, 1.403509, 12.869508], [8.541347, 14.03713, 15.992132], [3.474355, 0.922945, 14.431924], [8.538913, 14.040213, 12.869155], [5.374634, 13.295881, 15.997921], [0.307358, 0.178303, 14.43772], [5.367618, 13.29372, 12.87409]]}}, "notes_on_the_results": {"warnings": ["One barrier is too near zero for this method to settle the type of alignment."]}, "run_times": ["r²SCAN+rVV10 relaxation of a free sheet in VASP, on 6×6 k-points (7 atoms): 570 s on 16 vCPUs (AMD EPYC).", "r²SCAN and HSE06 bands of a free sheet in VASP, on 10×10 k-points (7 atoms): 1,432 s on 16 vCPUs (AMD EPYC).", "r²SCAN bands of a free sheet with spin–orbit coupling in VASP, on 20×20 k-points (7 atoms): 1,313 s on 16 vCPUs (Intel Xeon).", "r²SCAN+rVV10 relaxation of a free sheet in VASP, on 10×10 k-points (3 atoms): 177 s on 16 vCPUs (AMD EPYC).", "r²SCAN and HSE06 bands of a free sheet in VASP, on 18×18 k-points (3 atoms): 328 s on 16 vCPUs (AMD EPYC).", "r²SCAN bands of a free sheet with spin–orbit coupling in VASP, on 36×36 k-points (3 atoms): 400 s on 16 vCPUs (AMD EPYC).", "r²SCAN+rVV10 search for the stack's spacing in VASP, on 2×2 k-points (102 atoms): 4,964 s on 60 vCPUs (Intel Xeon).", "r²SCAN+rVV10 relaxation of the stack in VASP, on 2×2 k-points (102 atoms): 4,964 s on 60 vCPUs (Intel Xeon).", "r²SCAN+rVV10 energy and dipole of the stack in VASP, on 2×2 k-points (102 atoms): 954 s on 60 vCPUs (AMD EPYC).", "r²SCAN+rVV10 energy and dipole of the stack's lower sheet in VASP, on 2×2 k-points (42 atoms): 426 s on 60 vCPUs (Intel Xeon).", "r²SCAN+rVV10 energy and dipole of the stack's upper sheet in VASP, on 2×2 k-points (60 atoms): 1,093 s on 60 vCPUs (Intel Xeon)."]}